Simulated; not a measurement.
{"material": "amorphous Mg₀.₅Sr₀.₅O₀.₆₁N₀.₂₆ on GaN", "family": "amorphous insulators on GaN and silicon carbide", "design": {"channel": "GaN", "host": "Mg", "guest": "Sr", "share": 0.5, "nitrogen": 0.3}, "what": "one periodic stack of amorphous Mg₀.₅Sr₀.₅O₀.₆₁N₀.₂₆ and GaN(0001), with two interfaces", "formula": "Ga120Mg34Sr34H18N140O47", "method": "Quenched from the melt with the learned potential PET-MAD, and partly relaxed in r²SCAN with the channel's inner planes held. The barriers use this stack's line-up, HSE06 edges for the channel, and dielectric-dependent PBE0 edges for the vibrating glass. The channel is two mirrored halves, whose backs are capped with hydrogen and face each other across a gap.", "check_against_measurements": {"summary": "Barriers for holes were compared with 18 photoemission values from three groups, mostly of simple oxides on GaN. A change of insulator within one group's values was 0.63 eV off, against 1.03 eV for predicting no change, but among the metal oxides alone it was hardly better than predicting no change. Barriers for electrons failed the same check (1.6 eV off, no better than no change), and oxynitrides, the interface's own dipole and the other properties are unchecked.", "properties": {"barrier for holes": {"bar": "missed, with an error in a change of 0.63 eV, where 0.5 was allowed and predicting no change gives 1.03", "least_change_taken_as_resolved": "0.65 eV"}}, "failed": {"barrier for electrons": "an error in a change of 1.63 eV, against a bar of 0.50 and 1.60 for predicting no change"}}, "caveats": ["By our own rule, a cell is partly crystallised if its cations' strongest Bragg peak is over half a perfect crystal's. Glassy ones have 0.15 to 0.4 of it, and some lie between.", "The hybrid's gaps of these glasses can miss those of real films by about 2 eV either way. Silica's is 9.9 eV against a measured 8.9 (Afanas'ev and Stesmans, 2000), and MgO's barriers on GaN are 2.3 eV for holes and 0.1 for electrons, against a measured 1.2 and 2.8 (Supardan and colleagues, 2019)."], "caution": "Some of these results are doubtful; see the notes after them.", "against_photoemission": "This very pair wasn't compared. In the check's MgO on GaN, the insulator's conduction edge over the channel's valence edge is 2.91 eV below one group's measured value, and the barrier for holes is 1.12 eV above one group's measured value. Nitrogen moves the valence edge, and this design may miss by another amount.", "quench_ps": 13.8, "partly_crystallised": false, "strongest_bragg_peak_of_the_cations": 0.179, "barriers_ev": {"electrons": null, "holes": null}, "r2scan_gap_at_one_k_point_ev": 0.021, "largest_force_left_ev_angstrom": 0.068, "structure_from_learned_potential": {"lattice_angstrom": [[9.567, 5.524, 0.0], [-9.567, 5.524, 0.0], [0.0, 0.0, 53.584]], "sites_fractional": [["Ga", 0.006, 0.5116, 0.5228], ["Ga", 0.1681, 0.832, 0.5284], ["Ga", 0.9994, 0.9991, 0.5142], ["Ga", 0.1765, 0.3378, 0.514], ["Ga", 0.3353, 0.6619, 0.5263], ["Ga", 0.3365, 0.1693, 0.5245], ["Ga", 0.52, 0.502, 0.5231], ["Ga", 0.6659, 0.83, 0.523], ["Ga", 0.5034, 0.997, 0.5275], ["Ga", 0.6706, 0.3362, 0.5261], ["Ga", 0.8141, 0.6504, 0.5231], ["Ga", 0.8372, 0.1676, 0.5261], ["N", 0.1739, 0.673, 0.5119], ["N", 0.334, 0.9994, 0.5137], ["N", 0.169, 0.1655, 0.5102], ["N", 0.3474, 0.5006, 0.5109], ["N", 0.5001, 0.8318, 0.5125], ["N", 0.5038, 0.3302, 0.5118], ["N", 0.6672, 0.6722, 0.5089], ["N", 0.8326, 0.0022, 0.5117], ["N", 0.6723, 0.1691, 0.5139], ["N", 0.8349, 0.4978, 0.5111], ["N", 0.9932, 0.8262, 0.5142], ["N", 0.005, 0.3362, 0.5134], ["Ga", 0.1689, 0.6686, 0.4757], ["Ga", 0.334, 0.9988, 0.4767], ["Ga", 0.1699, 0.1667, 0.4726], ["Ga", 0.3394, 0.5052, 0.4741], ["Ga", 0.4992, 0.8337, 0.476], ["Ga", 0.5011, 0.333, 0.4753], ["Ga", 0.6666, 0.6676, 0.4737], ["Ga", 0.8293, 1.0, 0.4742], ["Ga", 0.6656, 0.1669, 0.4765], ["Ga", 0.8323, 0.4986, 0.4749], ["Ga", 0.9999, 0.828, 0.4749], ["Ga", 0.9969, 0.3335, 0.4746], ["N", 0.0, 0.5, 0.4632], ["N", 0.1667, 0.8333, 0.4632], ["N", 0.0, 0.0, 0.4632], ["N", 0.1667, 0.3333, 0.4632], ["N", 0.3333, 0.6667, 0.4632], ["N", 0.3333, 0.1667, 0.4632], ["N", 0.5, 0.5, 0.4632], ["N", 0.6667, 0.8333, 0.4632], ["N", 0.5, 0.0, 0.4632], ["N", 0.6667, 0.3333, 0.4632], ["N", 0.8333, 0.6667, 0.4632], ["N", 0.8333, 0.1667, 0.4632], ["Ga", 0.0, 0.5, 0.4267], ["Ga", 0.1667, 0.8333, 0.4267], ["Ga", 0.0, 0.0, 0.4267], ["Ga", 0.1667, 0.3333, 0.4267], ["Ga", 0.3333, 0.6667, 0.4267], ["Ga", 0.3333, 0.1667, 0.4267], ["Ga", 0.5, 0.5, 0.4267], ["Ga", 0.6667, 0.8333, 0.4267], ["Ga", 0.5, 0.0, 0.4267], ["Ga", 0.6667, 0.3333, 0.4267], ["Ga", 0.8333, 0.6667, 0.4267], ["Ga", 0.8333, 0.1667, 0.4267], ["N", 0.1667, 0.6667, 0.4147], ["N", 0.3333, 1.0, 0.4147], ["N", 0.1667, 0.1667, 0.4147], ["N", 0.3333, 0.5, 0.4147], ["N", 0.5, 0.8333, 0.4147], ["N", 0.5, 0.3333, 0.4147], ["N", 0.6667, 0.6667, 0.4147], ["N", 0.8333, 1.0, 0.4147], ["N", 0.6667, 0.1667, 0.4147], ["N", 0.8333, 0.5, 0.4147], ["N", 0.0, 0.8333, 0.4147], ["N", 1.0, 0.3333, 0.4147], ["Ga", 0.1667, 0.6667, 0.3782], ["Ga", 0.3333, 1.0, 0.3782], ["Ga", 0.1667, 0.1667, 0.3782], ["Ga", 0.3333, 0.5, 0.3782], ["Ga", 0.5, 0.8333, 0.3782], ["Ga", 0.5, 0.3333, 0.3782], ["Ga", 0.6667, 0.6667, 0.3782], ["Ga", 0.8333, 1.0, 0.3782], ["Ga", 0.6667, 0.1667, 0.3782], ["Ga", 0.8333, 0.5, 0.3782], ["Ga", 0.0, 0.8333, 0.3782], ["Ga", 1.0, 0.3333, 0.3782], ["N", 0.0, 0.5, 0.3663], ["N", 0.1667, 0.8333, 0.3663], ["N", 0.0, 0.0, 0.3663], ["N", 0.1667, 0.3333, 0.3663], ["N", 0.3333, 0.6667, 0.3663], ["N", 0.3333, 0.1667, 0.3663], ["N", 0.5, 0.5, 0.3663], ["N", 0.6667, 0.8333, 0.3663], ["N", 0.5, 0.0, 0.3663], ["N", 0.6667, 0.3333, 0.3663], ["N", 0.8333, 0.6667, 0.3663], ["N", 0.8333, 0.1667, 0.3663], ["Ga", 0.0, 0.5, 0.3297], ["Ga", 0.1667, 0.8333, 0.3297], ["Ga", 0.0, 0.0, 0.3297], ["Ga", 0.1667, 0.3333, 0.3297], ["Ga", 0.3333, 0.6667, 0.3297], ["Ga", 0.3333, 0.1667, 0.3297], ["Ga", 0.5, 0.5, 0.3297], ["Ga", 0.6667, 0.8333, 0.3297], ["Ga", 0.5, 0.0, 0.3297], ["Ga", 0.6667, 0.3333, 0.3297], ["Ga", 0.8333, 0.6667, 0.3297], ["Ga", 0.8333, 0.1667, 0.3297], ["N", 0.1667, 0.6667, 0.3178], ["N", 0.3333, 1.0, 0.3178], ["N", 0.1667, 0.1667, 0.3178], ["N", 0.3333, 0.5, 0.3178], ["N", 0.5, 0.8333, 0.3178], ["N", 0.5, 0.3333, 0.3178], ["N", 0.6667, 0.6667, 0.3178], ["N", 0.8333, 1.0, 0.3178], ["N", 0.6667, 0.1667, 0.3178], ["N", 0.8333, 0.5, 0.3178], ["N", 0.0, 0.8333, 0.3178], ["N", 1.0, 0.3333, 0.3178], ["H", 0.3333, 1.0, 0.2988], ["H", 0.1667, 0.1667, 0.2988], ["H", 0.3333, 0.5, 0.2988], ["H", 0.5, 0.8333, 0.2988], ["H", 0.6667, 0.6667, 0.2988], ["H", 0.6667, 0.1667, 0.2988], ["H", 0.8333, 0.5, 0.2988], ["H", 0.0, 0.8333, 0.2988], ["H", 1.0, 0.3333, 0.2988], ["Ga", 0.9883, 0.4936, 0.0009], ["Ga", 0.1809, 0.8173, 0.9981], ["Ga", 0.9957, 0.9906, 0.9961], ["Ga", 0.1652, 0.3401, 0.9969], ["Ga", 0.3267, 0.6766, 0.0009], ["Ga", 0.327, 0.1624, 0.9945], ["Ga", 0.5045, 0.4979, 0.9985], ["Ga", 0.6665, 0.8335, 0.9985], ["Ga", 0.5005, 0.9982, 0.008], ["Ga", 0.6555, 0.325, 0.9994], ["Ga", 0.8381, 0.6659, 0.0099], ["Ga", 0.8316, 0.159, 0.0022], ["N", 0.153, 0.651, 0.0148], ["N", 0.3305, 0.9975, 0.011], ["N", 0.163, 0.1672, 0.0089], ["N", 0.3382, 0.5074, 0.0096], ["N", 0.5025, 0.8317, 0.0134], ["N", 0.491, 0.3266, 0.0111], ["N", 0.6684, 0.6667, 0.0119], ["N", 0.8327, 0.9921, 0.0122], ["N", 0.6656, 0.1669, 0.0136], ["N", 0.822, 0.4899, 0.013], ["N", 0.0122, 0.8303, 0.0112], ["N", 0.9973, 0.3311, 0.0119], ["Ga", 0.1649, 0.6653, 0.0497], ["Ga", 0.3304, 0.0007, 0.0485], ["Ga", 0.1664, 0.1675, 0.0463], ["Ga", 0.3332, 0.5001, 0.0472], ["Ga", 0.5006, 0.8312, 0.0497], ["Ga", 0.4978, 0.3317, 0.0475], ["Ga", 0.6634, 0.6665, 0.0491], ["Ga", 0.8338, 0.9983, 0.0482], ["Ga", 0.6685, 0.1687, 0.0498], ["Ga", 0.8325, 0.4959, 0.0498], ["Ga", 0.0055, 0.8376, 0.0486], ["Ga", 0.0014, 0.3336, 0.0482], ["N", 0.0, 0.5, 0.0604], ["N", 0.1667, 0.8333, 0.0604], ["N", 0.0, 0.0, 0.0604], ["N", 0.1667, 0.3333, 0.0604], ["N", 0.3333, 0.6667, 0.0604], ["N", 0.3333, 0.1667, 0.0604], ["N", 0.5, 0.5, 0.0604], ["N", 0.6667, 0.8333, 0.0604], ["N", 0.5, 0.0, 0.0604], ["N", 0.6667, 0.3333, 0.0604], ["N", 0.8333, 0.6667, 0.0604], ["N", 0.8333, 0.1667, 0.0604], ["Ga", 0.0, 0.5, 0.0969], ["Ga", 0.1667, 0.8333, 0.0969], ["Ga", 0.0, 0.0, 0.0969], ["Ga", 0.1667, 0.3333, 0.0969], ["Ga", 0.3333, 0.6667, 0.0969], ["Ga", 0.3333, 0.1667, 0.0969], ["Ga", 0.5, 0.5, 0.0969], ["Ga", 0.6667, 0.8333, 0.0969], ["Ga", 0.5, 0.0, 0.0969], ["Ga", 0.6667, 0.3333, 0.0969], ["Ga", 0.8333, 0.6667, 0.0969], ["Ga", 0.8333, 0.1667, 0.0969], ["N", 0.1667, 0.6667, 0.1089], ["N", 0.3333, 1.0, 0.1089], ["N", 0.1667, 0.1667, 0.1089], ["N", 0.3333, 0.5, 0.1089], ["N", 0.5, 0.8333, 0.1089], ["N", 0.5, 0.3333, 0.1089], ["N", 0.6667, 0.6667, 0.1089], ["N", 0.8333, 1.0, 0.1089], ["N", 0.6667, 0.1667, 0.1089], ["N", 0.8333, 0.5, 0.1089], ["N", 0.0, 0.8333, 0.1089], ["N", 1.0, 0.3333, 0.1089], ["Ga", 0.1667, 0.6667, 0.1454], ["Ga", 0.3333, 1.0, 0.1454], ["Ga", 0.1667, 0.1667, 0.1454], ["Ga", 0.3333, 0.5, 0.1454], ["Ga", 0.5, 0.8333, 0.1454], ["Ga", 0.5, 0.3333, 0.1454], ["Ga", 0.6667, 0.6667, 0.1454], ["Ga", 0.8333, 1.0, 0.1454], ["Ga", 0.6667, 0.1667, 0.1454], ["Ga", 0.8333, 0.5, 0.1454], ["Ga", 0.0, 0.8333, 0.1454], ["Ga", 1.0, 0.3333, 0.1454], ["N", 0.0, 0.5, 0.1574], ["N", 0.1667, 0.8333, 0.1574], ["N", 0.0, 0.0, 0.1574], ["N", 0.1667, 0.3333, 0.1574], ["N", 0.3333, 0.6667, 0.1574], ["N", 0.3333, 0.1667, 0.1574], ["N", 0.5, 0.5, 0.1574], ["N", 0.6667, 0.8333, 0.1574], ["N", 0.5, 0.0, 0.1574], ["N", 0.6667, 0.3333, 0.1574], ["N", 0.8333, 0.6667, 0.1574], ["N", 0.8333, 0.1667, 0.1574], ["Ga", 0.0, 0.5, 0.1939], ["Ga", 0.1667, 0.8333, 0.1939], ["Ga", 0.0, 0.0, 0.1939], ["Ga", 0.1667, 0.3333, 0.1939], ["Ga", 0.3333, 0.6667, 0.1939], ["Ga", 0.3333, 0.1667, 0.1939], ["Ga", 0.5, 0.5, 0.1939], ["Ga", 0.6667, 0.8333, 0.1939], ["Ga", 0.5, 0.0, 0.1939], ["Ga", 0.6667, 0.3333, 0.1939], ["Ga", 0.8333, 0.6667, 0.1939], ["Ga", 0.8333, 0.1667, 0.1939], ["N", 0.1667, 0.6667, 0.2058], ["N", 0.3333, 1.0, 0.2058], ["N", 0.1667, 0.1667, 0.2058], ["N", 0.3333, 0.5, 0.2058], ["N", 0.5, 0.8333, 0.2058], ["N", 0.5, 0.3333, 0.2058], ["N", 0.6667, 0.6667, 0.2058], ["N", 0.8333, 1.0, 0.2058], ["N", 0.6667, 0.1667, 0.2058], ["N", 0.8333, 0.5, 0.2058], ["N", 0.0, 0.8333, 0.2058], ["N", 1.0, 0.3333, 0.2058], ["H", 0.3333, 1.0, 0.2249], ["H", 0.1667, 0.1667, 0.2249], ["H", 0.3333, 0.5, 0.2249], ["H", 0.5, 0.8333, 0.2249], ["H", 0.6667, 0.6667, 0.2249], ["H", 0.6667, 0.1667, 0.2249], ["H", 0.8333, 0.5, 0.2249], ["H", 0.0, 0.8333, 0.2249], ["H", 1.0, 0.3333, 0.2249], ["O", 0.4188, 0.7162, 0.8632], ["O", 0.9003, 0.3828, 0.6026], ["O", 0.9614, 0.5305, 0.8237], ["Sr", 0.6423, 0.3545, 0.8136], ["Mg", 0.7298, 0.1804, 0.8953], ["Mg", 0.6872, 0.7246, 0.7302], ["Mg", 0.7837, 0.8493, 0.8257], ["Mg", 0.6993, 0.0824, 0.6461], ["O", 0.1724, 0.5247, 0.9202], ["N", 0.6603, 0.6392, 0.6947], ["N", 0.5217, 0.585, 0.6062], ["Mg", 0.6775, 0.8006, 0.7829], ["Sr", 0.8107, 0.9562, 0.6853], ["N", 0.2271, 0.6781, 0.6157], ["O", 0.8348, 0.6728, 0.9071], ["Sr", 0.2343, 0.7102, 0.8331], ["Mg", 0.8524, 0.0911, 0.807], ["Mg", 0.5659, 0.0247, 0.7967], ["O", 0.5411, 0.1192, 0.8769], ["N", 0.9661, 0.946, 0.9624], ["Sr", 0.9785, 0.9613, 0.7516], ["O", 0.8866, 0.9296, 0.7931], ["O", 0.0529, 0.2629, 0.8077], ["Sr", 0.9007, 0.635, 0.6812], ["O", 0.7991, 0.3754, 0.8762], ["Mg", 0.8875, 0.5255, 0.58], ["O", 0.5416, 0.3696, 0.9102], ["O", 0.8034, 0.1512, 0.9693], ["N", 0.6667, 0.6284, 0.8077], ["Sr", 0.7991, 0.7065, 0.953], ["Mg", 0.537, 0.8241, 0.895], ["O", 0.4471, 0.9532, 0.7653], ["O", 0.5462, 0.6675, 0.7591], ["O", 0.471, 0.3173, 0.8524], ["N", 0.1933, 0.0156, 0.8707], ["O", 0.7928, 0.38, 0.6975], ["Sr", 0.0903, 0.8234, 0.6217], ["N", 0.1554, 0.8369, 0.5641], ["O", 0.8554, 0.1543, 0.5613], ["Sr", 0.9216, 0.3138, 0.844], ["Sr", 0.5678, 0.9714, 0.7235], ["O", 0.3923, 0.7369, 0.711], ["Mg", 0.2452, 0.8794, 0.8863], ["Sr", 0.1768, 0.3033, 0.6591], ["N", 0.7511, 0.2052, 0.8089], ["O", 0.5321, 0.6597, 0.908], ["Sr", 0.9921, 0.4149, 0.7882], ["Mg", 0.2734, 0.6507, 0.8925], ["O", 0.0177, 0.526, 0.5572], ["N", 0.3563, 0.5448, 0.6609], ["O", 0.6438, 0.0366, 0.6816], ["N", 0.2872, 0.7604, 0.9715], ["Sr", 0.0919, 0.3754, 0.5694], ["O", 0.0865, 0.1649, 0.9172], ["Sr", 0.946, 0.9764, 0.8838], ["Sr", 0.9499, 0.8674, 0.5702], ["Mg", 0.6211, 0.2059, 0.6854], ["O", 0.1647, 0.3681, 0.615], ["N", 0.6702, 0.26, 0.6473], ["N", 0.8358, 0.623, 0.61], ["O", 0.9115, 0.1797, 0.6576], ["Sr", 0.2431, 0.6927, 0.6672], ["Mg", 0.1398, 0.0909, 0.9469], ["O", 0.6399, 0.8095, 0.9646], ["Sr", 0.595, 0.9778, 0.8484], ["O", 0.6833, 0.8149, 0.5582], ["Sr", 0.3889, 0.1364, 0.7543], ["Mg", 0.614, 0.5467, 0.7732], ["Mg", 0.3379, 0.0198, 0.5692], ["Sr", 0.439, 0.8857, 0.6049], ["Mg", 0.3858, 0.0945, 0.8508], ["O", 0.0517, 0.0175, 0.6045], ["O", 0.772, 0.929, 0.7296], ["O", 0.3981, 0.0848, 0.6058], ["Mg", 0.8183, 0.313, 0.9551], ["Sr", 0.2791, 0.2236, 0.5995], ["N", 0.5159, 0.0009, 0.5627], ["Mg", 0.6861, 0.978, 0.5714], ["Sr", 0.9021, 0.6293, 0.8592], ["N", 0.6874, 0.9627, 0.6145], ["O", 0.5419, 0.5055, 0.9643], ["O", 0.6526, 0.3109, 0.9651], ["Sr", 0.9347, 0.1439, 0.6118], ["O", 0.9843, 0.5057, 0.6537], ["O", 0.3734, 0.8405, 0.908], ["N", 0.3925, 0.9748, 0.8217], ["Mg", 0.3397, 0.5627, 0.6211], ["Mg", 0.8169, 0.4447, 0.6292], ["O", 0.9616, 0.5039, 0.9658], ["N", 0.6847, 0.4192, 0.5603], ["Mg", 0.8745, 0.328, 0.6698], ["Mg", 0.5034, 0.6471, 0.5703], ["Mg", 0.0726, 0.3239, 0.9297], ["Sr", 0.3004, 0.2402, 0.893], ["O", 0.1207, 0.8307, 0.6687], ["Mg", 0.6531, 0.5329, 0.59], ["Sr", 0.6612, 0.4286, 0.7254], ["Mg", 0.6359, 0.5693, 0.9051], ["Mg", 0.1956, 0.683, 0.5739], ["O", 0.5636, 0.3555, 0.7688], ["O", 0.1292, 0.6789, 0.8766], ["Sr", 0.6616, 0.2232, 0.5843], ["O", 0.7994, 0.6693, 0.753], ["Sr", 0.545, 0.4922, 0.6527], ["N", 0.679, 0.5481, 0.5518], ["N", 0.3325, 0.1496, 0.959], ["Mg", 0.5992, 0.3151, 0.8785], ["O", 0.3159, 0.1777, 0.5583], ["O", 0.3501, 0.2297, 0.6525], ["O", 0.1746, 0.6849, 0.786], ["Mg", 0.4744, 0.1813, 0.636], ["Mg", 0.1501, 0.5712, 0.9554], ["Sr", 0.4978, 0.5551, 0.8434], ["O", 0.8869, 0.029, 0.8428], ["Mg", 0.2806, 0.8942, 0.7887], ["Mg", 0.0712, 0.4864, 0.6224], ["O", 0.6414, 0.8987, 0.8089], ["Mg", 0.6824, 0.7779, 0.6146], ["Sr", 0.4264, 0.6184, 0.9473], ["O", 0.482, 0.1606, 0.712], ["Sr", 0.3445, 0.6935, 0.7546], ["Sr", 0.808, 0.0105, 0.9398], ["Sr", 0.2641, 0.052, 0.686], ["N", 0.3178, 0.6102, 0.56], ["Sr", 0.949, 0.5238, 0.9098], ["Mg", 0.5082, 0.3303, 0.9482], ["Sr", 0.4078, 0.9747, 0.9461], ["O", 0.7178, 0.9951, 0.8938], ["Sr", 0.1193, 0.0877, 0.8173], ["O", 0.1669, 0.9767, 0.7784], ["O", 0.1677, 0.3958, 0.9637], ["N", 0.7477, 0.6513, 0.831], ["Mg", 0.4691, 0.6401, 0.6916], ["O", 0.8717, 0.2796, 0.9221], ["Sr", 0.938, 0.7096, 0.7923]]}, "structure_after_r2scan": {"lattice_angstrom": [[9.567, 5.524, 0.0], [-9.567, 5.524, 0.0], [0.0, 0.0, 53.584]], "sites_fractional": [["Ga", 0.006, 0.5135, 0.5228], ["Ga", 0.1654, 0.8353, 0.5281], ["Ga", 0.0011, 0.0054, 0.5229], ["Ga", 0.1773, 0.3392, 0.5152], ["Ga", 0.3341, 0.6623, 0.5258], ["Ga", 0.3366, 0.1733, 0.5246], ["Ga", 0.5201, 0.5047, 0.5233], ["Ga", 0.668, 0.8339, 0.5231], ["Ga", 0.5016, 0.998, 0.5276], ["Ga", 0.6704, 0.3387, 0.526], ["Ga", 0.8171, 0.6548, 0.5227], ["Ga", 0.8355, 0.1685, 0.5258], ["N", 0.1736, 0.6747, 0.5117], ["N", 0.3343, 0.0026, 0.5136], ["N", 0.1692, 0.1674, 0.5104], ["N", 0.3475, 0.5024, 0.5107], ["N", 0.5002, 0.8333, 0.5125], ["N", 0.5048, 0.3338, 0.5116], ["N", 0.6678, 0.6745, 0.509], ["N", 0.8335, 0.0048, 0.5117], ["N", 0.6705, 0.1707, 0.5136], ["N", 0.835, 0.4995, 0.5109], ["N", 0.9936, 0.829, 0.5135], ["N", 0.0053, 0.3384, 0.5132], ["Ga", 0.1688, 0.6695, 0.4758], ["Ga", 0.3338, 0.9993, 0.4769], ["Ga", 0.1675, 0.1644, 0.4739], ["Ga", 0.3387, 0.5043, 0.4743], ["Ga", 0.4997, 0.8341, 0.4762], ["Ga", 0.5008, 0.3332, 0.4755], ["Ga", 0.6668, 0.668, 0.4739], ["Ga", 0.8325, 0.0002, 0.4752], ["Ga", 0.6658, 0.1669, 0.4766], ["Ga", 0.8326, 0.4994, 0.475], ["Ga", 0.9997, 0.8315, 0.4761], ["Ga", 0.9975, 0.3336, 0.475], ["N", 0.0, 0.5, 0.4632], ["N", 0.1667, 0.8333, 0.4632], ["N", 0.0, 0.0, 0.4632], ["N", 0.1667, 0.3333, 0.4632], ["N", 0.3333, 0.6667, 0.4632], ["N", 0.3333, 0.1667, 0.4632], ["N", 0.5, 0.5, 0.4632], ["N", 0.6667, 0.8333, 0.4632], ["N", 0.5, 0.0, 0.4632], ["N", 0.6667, 0.3333, 0.4632], ["N", 0.8333, 0.6667, 0.4632], ["N", 0.8333, 0.1667, 0.4632], ["Ga", 0.0, 0.5, 0.4267], ["Ga", 0.1667, 0.8333, 0.4267], ["Ga", 0.0, 0.0, 0.4267], ["Ga", 0.1667, 0.3333, 0.4267], ["Ga", 0.3333, 0.6667, 0.4267], ["Ga", 0.3333, 0.1667, 0.4267], ["Ga", 0.5, 0.5, 0.4267], ["Ga", 0.6667, 0.8333, 0.4267], ["Ga", 0.5, 0.0, 0.4267], ["Ga", 0.6667, 0.3333, 0.4267], ["Ga", 0.8333, 0.6667, 0.4267], ["Ga", 0.8333, 0.1667, 0.4267], ["N", 0.1667, 0.6667, 0.4147], ["N", 0.3333, 1.0, 0.4147], ["N", 0.1667, 0.1667, 0.4147], ["N", 0.3333, 0.5, 0.4147], ["N", 0.5, 0.8333, 0.4147], ["N", 0.5, 0.3333, 0.4147], ["N", 0.6667, 0.6667, 0.4147], ["N", 0.8333, 1.0, 0.4147], ["N", 0.6667, 0.1667, 0.4147], ["N", 0.8333, 0.5, 0.4147], ["N", 0.0, 0.8333, 0.4147], ["N", 1.0, 0.3333, 0.4147], ["Ga", 0.1667, 0.6667, 0.3782], ["Ga", 0.3333, 1.0, 0.3782], ["Ga", 0.1667, 0.1667, 0.3782], ["Ga", 0.3333, 0.5, 0.3782], ["Ga", 0.5, 0.8333, 0.3782], ["Ga", 0.5, 0.3333, 0.3782], ["Ga", 0.6667, 0.6667, 0.3782], ["Ga", 0.8333, 1.0, 0.3782], ["Ga", 0.6667, 0.1667, 0.3782], ["Ga", 0.8333, 0.5, 0.3782], ["Ga", 0.0, 0.8333, 0.3782], ["Ga", 1.0, 0.3333, 0.3782], ["N", 0.0, 0.5, 0.3663], ["N", 0.1667, 0.8333, 0.3663], ["N", 0.0, 0.0, 0.3663], ["N", 0.1667, 0.3333, 0.3663], ["N", 0.3333, 0.6667, 0.3663], ["N", 0.3333, 0.1667, 0.3663], ["N", 0.5, 0.5, 0.3663], ["N", 0.6667, 0.8333, 0.3663], ["N", 0.5, 0.0, 0.3663], ["N", 0.6667, 0.3333, 0.3663], ["N", 0.8333, 0.6667, 0.3663], ["N", 0.8333, 0.1667, 0.3663], ["Ga", 0.0, 0.5, 0.3297], ["Ga", 0.1667, 0.8333, 0.3297], ["Ga", 0.0, 0.0, 0.3297], ["Ga", 0.1667, 0.3333, 0.3297], ["Ga", 0.3333, 0.6667, 0.3297], ["Ga", 0.3333, 0.1667, 0.3297], ["Ga", 0.5, 0.5, 0.3297], ["Ga", 0.6667, 0.8333, 0.3297], ["Ga", 0.5, 0.0, 0.3297], ["Ga", 0.6667, 0.3333, 0.3297], ["Ga", 0.8333, 0.6667, 0.3297], ["Ga", 0.8333, 0.1667, 0.3297], ["N", 0.1667, 0.6667, 0.3178], ["N", 0.3333, 1.0, 0.3178], ["N", 0.1667, 0.1667, 0.3178], ["N", 0.3333, 0.5, 0.3178], ["N", 0.5, 0.8333, 0.3178], ["N", 0.5, 0.3333, 0.3178], ["N", 0.6667, 0.6667, 0.3178], ["N", 0.8333, 1.0, 0.3178], ["N", 0.6667, 0.1667, 0.3178], ["N", 0.8333, 0.5, 0.3178], ["N", 0.0, 0.8333, 0.3178], ["N", 1.0, 0.3333, 0.3178], ["H", 0.3333, 1.0, 0.2988], ["H", 0.1667, 0.1667, 0.2988], ["H", 0.3333, 0.5, 0.2988], ["H", 0.5, 0.8333, 0.2988], ["H", 0.6667, 0.6667, 0.2988], ["H", 0.6667, 0.1667, 0.2988], ["H", 0.8333, 0.5, 0.2988], ["H", 0.0, 0.8333, 0.2988], ["H", 1.0, 0.3333, 0.2988], ["Ga", 0.9873, 0.4945, 0.0005], ["Ga", 0.1806, 0.8189, 0.9976], ["Ga", 0.9949, 0.9915, 0.9955], ["Ga", 0.1641, 0.3424, 0.9964], ["Ga", 0.3253, 0.6776, 0.0005], ["Ga", 0.3252, 0.1631, 0.9941], ["Ga", 0.503, 0.4982, 0.9981], ["Ga", 0.6655, 0.834, 0.9981], ["Ga", 0.4992, 0.9985, 0.0071], ["Ga", 0.6538, 0.3255, 0.999], ["Ga", 0.8376, 0.6666, 0.0097], ["Ga", 0.8322, 0.1605, 0.0015], ["N", 0.1522, 0.6522, 0.0146], ["N", 0.3297, 0.9983, 0.0111], ["N", 0.1619, 0.1692, 0.0088], ["N", 0.3374, 0.5084, 0.0095], ["N", 0.5013, 0.8322, 0.0131], ["N", 0.4904, 0.3275, 0.011], ["N", 0.6677, 0.6673, 0.0118], ["N", 0.8317, 0.9931, 0.012], ["N", 0.6653, 0.1671, 0.013], ["N", 0.821, 0.4904, 0.0129], ["N", 0.0114, 0.8312, 0.011], ["N", 0.9969, 0.3327, 0.0118], ["Ga", 0.1647, 0.6653, 0.0495], ["Ga", 0.3305, 0.0009, 0.0482], ["Ga", 0.1662, 0.168, 0.046], ["Ga", 0.333, 0.5003, 0.0469], ["Ga", 0.5006, 0.8316, 0.0493], ["Ga", 0.4975, 0.3317, 0.0473], ["Ga", 0.6632, 0.6666, 0.0488], ["Ga", 0.8338, 0.9986, 0.0478], ["Ga", 0.6683, 0.1685, 0.0493], ["Ga", 0.8323, 0.4959, 0.0495], ["Ga", 0.0058, 0.8379, 0.0483], ["Ga", 0.0013, 0.3338, 0.048], ["N", 0.0, 0.5, 0.0604], ["N", 0.1667, 0.8333, 0.0604], ["N", 0.0, 0.0, 0.0604], ["N", 0.1667, 0.3333, 0.0604], ["N", 0.3333, 0.6667, 0.0604], ["N", 0.3333, 0.1667, 0.0604], ["N", 0.5, 0.5, 0.0604], ["N", 0.6667, 0.8333, 0.0604], ["N", 0.5, 0.0, 0.0604], ["N", 0.6667, 0.3333, 0.0604], ["N", 0.8333, 0.6667, 0.0604], ["N", 0.8333, 0.1667, 0.0604], ["Ga", 0.0, 0.5, 0.0969], ["Ga", 0.1667, 0.8333, 0.0969], ["Ga", 0.0, 0.0, 0.0969], ["Ga", 0.1667, 0.3333, 0.0969], ["Ga", 0.3333, 0.6667, 0.0969], ["Ga", 0.3333, 0.1667, 0.0969], ["Ga", 0.5, 0.5, 0.0969], ["Ga", 0.6667, 0.8333, 0.0969], ["Ga", 0.5, 0.0, 0.0969], ["Ga", 0.6667, 0.3333, 0.0969], ["Ga", 0.8333, 0.6667, 0.0969], ["Ga", 0.8333, 0.1667, 0.0969], ["N", 0.1667, 0.6667, 0.1089], ["N", 0.3333, 1.0, 0.1089], ["N", 0.1667, 0.1667, 0.1089], ["N", 0.3333, 0.5, 0.1089], ["N", 0.5, 0.8333, 0.1089], ["N", 0.5, 0.3333, 0.1089], ["N", 0.6667, 0.6667, 0.1089], ["N", 0.8333, 1.0, 0.1089], ["N", 0.6667, 0.1667, 0.1089], ["N", 0.8333, 0.5, 0.1089], ["N", 0.0, 0.8333, 0.1089], ["N", 1.0, 0.3333, 0.1089], ["Ga", 0.1667, 0.6667, 0.1454], ["Ga", 0.3333, 1.0, 0.1454], ["Ga", 0.1667, 0.1667, 0.1454], ["Ga", 0.3333, 0.5, 0.1454], ["Ga", 0.5, 0.8333, 0.1454], ["Ga", 0.5, 0.3333, 0.1454], ["Ga", 0.6667, 0.6667, 0.1454], ["Ga", 0.8333, 1.0, 0.1454], ["Ga", 0.6667, 0.1667, 0.1454], ["Ga", 0.8333, 0.5, 0.1454], ["Ga", 0.0, 0.8333, 0.1454], ["Ga", 1.0, 0.3333, 0.1454], ["N", 0.0, 0.5, 0.1574], ["N", 0.1667, 0.8333, 0.1574], ["N", 0.0, 0.0, 0.1574], ["N", 0.1667, 0.3333, 0.1574], ["N", 0.3333, 0.6667, 0.1574], ["N", 0.3333, 0.1667, 0.1574], ["N", 0.5, 0.5, 0.1574], ["N", 0.6667, 0.8333, 0.1574], ["N", 0.5, 0.0, 0.1574], ["N", 0.6667, 0.3333, 0.1574], ["N", 0.8333, 0.6667, 0.1574], ["N", 0.8333, 0.1667, 0.1574], ["Ga", 0.0, 0.5, 0.1939], ["Ga", 0.1667, 0.8333, 0.1939], ["Ga", 0.0, 0.0, 0.1939], ["Ga", 0.1667, 0.3333, 0.1939], ["Ga", 0.3333, 0.6667, 0.1939], ["Ga", 0.3333, 0.1667, 0.1939], ["Ga", 0.5, 0.5, 0.1939], ["Ga", 0.6667, 0.8333, 0.1939], ["Ga", 0.5, 0.0, 0.1939], ["Ga", 0.6667, 0.3333, 0.1939], ["Ga", 0.8333, 0.6667, 0.1939], ["Ga", 0.8333, 0.1667, 0.1939], ["N", 0.1667, 0.6667, 0.2058], ["N", 0.3333, 1.0, 0.2058], ["N", 0.1667, 0.1667, 0.2058], ["N", 0.3333, 0.5, 0.2058], ["N", 0.5, 0.8333, 0.2058], ["N", 0.5, 0.3333, 0.2058], ["N", 0.6667, 0.6667, 0.2058], ["N", 0.8333, 1.0, 0.2058], ["N", 0.6667, 0.1667, 0.2058], ["N", 0.8333, 0.5, 0.2058], ["N", 0.0, 0.8333, 0.2058], ["N", 1.0, 0.3333, 0.2058], ["H", 0.3333, 1.0, 0.2249], ["H", 0.1667, 0.1667, 0.2249], ["H", 0.3333, 0.5, 0.2249], ["H", 0.5, 0.8333, 0.2249], ["H", 0.6667, 0.6667, 0.2249], ["H", 0.6667, 0.1667, 0.2249], ["H", 0.8333, 0.5, 0.2249], ["H", 0.0, 0.8333, 0.2249], ["H", 1.0, 0.3333, 0.2249], ["O", 0.415, 0.7269, 0.8625], ["O", 0.9009, 0.3853, 0.6032], ["O", 0.9659, 0.5314, 0.8244], ["Sr", 0.6313, 0.3686, 0.8128], ["Mg", 0.7206, 0.1827, 0.8951], ["Mg", 0.7004, 0.7413, 0.7303], ["Mg", 0.7774, 0.856, 0.8242], ["Mg", 0.7023, 0.0956, 0.6468], ["O", 0.1669, 0.5303, 0.9198], ["N", 0.6721, 0.6698, 0.6931], ["N", 0.5236, 0.598, 0.6062], ["Mg", 0.6643, 0.8083, 0.782], ["Sr", 0.8199, 0.9753, 0.6872], ["N", 0.2255, 0.682, 0.6145], ["O", 0.8255, 0.6714, 0.9087], ["Sr", 0.2209, 0.7066, 0.8317], ["Mg", 0.8342, 0.0937, 0.8042], ["Mg", 0.5541, 0.0364, 0.796], ["O", 0.5344, 0.1226, 0.8764], ["N", 0.967, 0.9457, 0.9619], ["Sr", 0.9922, 0.066, 0.7555], ["O", 0.8689, 0.925, 0.7908], ["O", 0.0249, 0.2296, 0.7901], ["Sr", 0.8996, 0.6477, 0.6863], ["O", 0.7895, 0.381, 0.8755], ["Mg", 0.8864, 0.5243, 0.5804], ["O", 0.5308, 0.3712, 0.9099], ["O", 0.8137, 0.1593, 0.9684], ["N", 0.6525, 0.6367, 0.8058], ["Sr", 0.7993, 0.7028, 0.9532], ["Mg", 0.5306, 0.8273, 0.8943], ["O", 0.4362, 0.9601, 0.7645], ["O", 0.5431, 0.6813, 0.7566], ["O", 0.4667, 0.3242, 0.8517], ["N", 0.187, 0.0235, 0.8701], ["O", 0.7918, 0.3868, 0.6986], ["Sr", 0.0801, 0.8152, 0.6246], ["N", 0.1561, 0.8416, 0.5635], ["O", 0.8451, 0.1639, 0.5609], ["Sr", 0.9045, 0.318, 0.8443], ["Sr", 0.5644, 0.979, 0.7243], ["O", 0.3866, 0.7487, 0.7097], ["Mg", 0.2368, 0.8851, 0.8854], ["Sr", 0.1818, 0.3182, 0.6616], ["N", 0.7426, 0.2176, 0.8072], ["O", 0.5225, 0.661, 0.9074], ["Sr", 0.9729, 0.4171, 0.7864], ["Mg", 0.2646, 0.6535, 0.8912], ["O", 0.0163, 0.5308, 0.557], ["N", 0.3612, 0.5607, 0.6607], ["O", 0.6462, 0.0459, 0.682], ["N", 0.2857, 0.7644, 0.9714], ["Sr", 0.0827, 0.3747, 0.5704], ["O", 0.0806, 0.1689, 0.9173], ["Sr", 0.9439, 0.9922, 0.8811], ["Sr", 0.9413, 0.854, 0.5738], ["Mg", 0.6221, 0.2128, 0.6858], ["O", 0.1645, 0.3727, 0.6158], ["N", 0.6721, 0.2705, 0.6478], ["N", 0.8375, 0.6234, 0.6091], ["O", 0.9146, 0.1941, 0.6578], ["Sr", 0.2407, 0.6997, 0.6698], ["Mg", 0.1381, 0.095, 0.9461], ["O", 0.6397, 0.8118, 0.9643], ["Sr", 0.5787, 0.977, 0.8475], ["O", 0.6782, 0.8181, 0.5582], ["Sr", 0.3714, 0.1384, 0.7533], ["Mg", 0.5951, 0.5494, 0.7716], ["Mg", 0.337, 0.025, 0.5692], ["Sr", 0.4356, 0.8982, 0.6067], ["Mg", 0.3769, 0.1007, 0.8498], ["O", 0.0488, 0.0144, 0.6071], ["O", 0.7769, 0.947, 0.7311], ["O", 0.4056, 0.1001, 0.6058], ["Mg", 0.8165, 0.3172, 0.9544], ["Sr", 0.2733, 0.2225, 0.6006], ["N", 0.5119, 0.0013, 0.5628], ["Mg", 0.6848, 0.9827, 0.5719], ["Sr", 0.8957, 0.6378, 0.8565], ["N", 0.686, 0.9769, 0.6141], ["O", 0.5382, 0.5061, 0.9641], ["O", 0.6486, 0.3103, 0.9648], ["Sr", 0.9376, 0.1478, 0.6136], ["O", 0.9852, 0.5191, 0.6543], ["O", 0.3655, 0.8442, 0.9073], ["N", 0.3811, 0.9795, 0.8209], ["Mg", 0.3387, 0.5695, 0.6216], ["Mg", 0.8184, 0.4533, 0.63], ["O", 0.9588, 0.5087, 0.9658], ["N", 0.6869, 0.4239, 0.5602], ["Mg", 0.878, 0.3416, 0.671], ["Mg", 0.4989, 0.6547, 0.5707], ["Mg", 0.0664, 0.3288, 0.9292], ["Sr", 0.2914, 0.2525, 0.8909], ["O", 0.1173, 0.8383, 0.6704], ["Mg", 0.6545, 0.543, 0.5904], ["Sr", 0.6454, 0.4238, 0.7261], ["Mg", 0.6278, 0.5715, 0.905], ["Mg", 0.1974, 0.6878, 0.5738], ["O", 0.5395, 0.3555, 0.7687], ["O", 0.1207, 0.6855, 0.8757], ["Sr", 0.66, 0.2259, 0.5847], ["O", 0.7749, 0.6389, 0.7501], ["Sr", 0.5484, 0.5062, 0.6532], ["N", 0.6822, 0.5501, 0.5519], ["N", 0.3292, 0.1499, 0.9589], ["Mg", 0.5899, 0.3178, 0.8781], ["O", 0.325, 0.1881, 0.5584], ["O", 0.3527, 0.2451, 0.6516], ["O", 0.1601, 0.6934, 0.7835], ["Mg", 0.478, 0.1944, 0.6365], ["Mg", 0.1468, 0.5765, 0.9547], ["Sr", 0.4879, 0.5631, 0.8431], ["O", 0.8881, 0.0466, 0.8394], ["Mg", 0.2688, 0.9012, 0.788], ["Mg", 0.071, 0.4907, 0.6234], ["O", 0.6335, 0.9107, 0.8077], ["Mg", 0.6692, 0.7896, 0.617], ["Sr", 0.4232, 0.6213, 0.9467], ["O", 0.4781, 0.1645, 0.7113], ["Sr", 0.3325, 0.6975, 0.7536], ["Sr", 0.8085, 0.0115, 0.9387], ["Sr", 0.267, 0.065, 0.6855], ["N", 0.3106, 0.603, 0.559], ["Sr", 0.9436, 0.5303, 0.9081], ["Mg", 0.5032, 0.3307, 0.9476], ["Sr", 0.4026, 0.9771, 0.9446], ["O", 0.7128, 0.9993, 0.8932], ["Sr", 0.1098, 0.096, 0.8152], ["O", 0.1545, 0.9869, 0.7771], ["O", 0.1661, 0.4022, 0.9635], ["N", 0.7402, 0.6534, 0.8277], ["Mg", 0.4763, 0.66, 0.6914], ["O", 0.8653, 0.2842, 0.9212], ["Sr", 0.9327, 0.7361, 0.7854]]}, "definitions": "The barrier for holes is the channel's valence edge less the insulator's, and that for electrons is the insulator's conduction edge less the channel's. By our own rule, the glass's valence edge passes over one filled level for every 20 anions, which in oxides usually puts it 0.2 to 0.7 eV under the highest, and with nitrogen can put it further. Its conduction edge passes over up to as many empty levels that are spread over fewer than ten atoms.", "notes_on_the_results": {"known_limit": "Against 12 measured cases on GaN and SiC, ten of this method's conduction edges were within about 0.8 eV, as often high as low. MgO's was about 3 eV too low, and that of an oxide of Al and Ti 1.5 eV too high. So a change in the barrier for electrons between insulators was no better than predicting none. ", "why_null": "On GaN, this method put the conduction edge about 3 eV too low for MgO, and 1.5 eV too high for an oxide of Al and Ti, so it gives no barrier for electrons for insulators like those. Most of this design's stacks have no gap, so charge can cross their interfaces and pin the line-up. The mean barriers are left null, as are those of each stack with no gap."}, "run_times": ["r²SCAN and HSE06 on the channel's crystal (4 atoms): 11 s on 16 vCPUs (Intel Xeon).", "melt, quench and vibrations of the glass with PET-MAD, 6 runs (116 atoms): 2,055 to 2,595 s each on 4 vCPUs (AMD EPYC).", "r²SCAN relaxation of the glass in the DFT code, 6 runs (116 atoms): 196 to 505 s each on 16 vCPUs (AMD EPYC, Intel Xeon).", "levels of the glass in the DFT code, once with HSE06 and twice with dielectric-dependent PBE0, 5 runs (116 atoms): 352 to 1,604 s each on 16 vCPUs (AMD EPYC, Intel Xeon).", "melt and quench of the insulator on the channel with PET-MAD, 10 runs (303 atoms): 872 to 2,038 s each on 16 vCPUs (AMD EPYC, Intel Xeon).", "r²SCAN relaxation of the stack in the DFT code, 10 runs (393 atoms): 488 to 1,512 s each on 16 vCPUs (AMD EPYC, Intel Xeon)."]}